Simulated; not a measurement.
{"formula": "Sc4MgPdAl2", "space_group": "R-3m", "property": "electric field gradients and quadrupole couplings", "method": {"name": "r²SCAN", "program": "our DFT code", "known_error": "In our tests on 74 crystals, 83 quadrupole couplings of various elements lay typically 10% from the measured ones, and within 25% four times in five, though small ones can be far off."}, "notes": ["The gradients are for atoms at rest. Vzz is the tensor's principal value of largest size. A coupling is the size of eQVzz/h, for the isotope's tabulated quadrupole moment Q (Stone, IAEA, INDC(NDS)-0833, 2021). A site's number counts its element's sites in the structure's order.", "The gradient at Pd is what is left of large parts that cancel. In our repeats of gradients over 0.3 × 10²¹ V/m² that passed our other checks, our DFT code's and VASP's sizes differed by over a quarter at 3 of 36 sites of Pd and 12 of 55 of Pt."], "caution": "Some of these results are doubtful; see the notes after them.", "values": {"sites": {"Sc1": {"Vzz_1e21_V_per_m2": 0.97, "asymmetry": 0.0, "isotope": "45Sc", "quadrupole_coupling_size_MHz": 5.15, "highest_NQR_line_MHz": 1.1}, "Sc2": {"Vzz_1e21_V_per_m2": -1.07, "asymmetry": 0.0, "isotope": "45Sc", "quadrupole_coupling_size_MHz": 5.72, "highest_NQR_line_MHz": 1.22}, "Mg": {"Vzz_1e21_V_per_m2": -0.49, "asymmetry": 0.0, "isotope": "25Mg", "quadrupole_coupling_size_MHz": 2.34, "highest_NQR_line_MHz": 0.703}, "Pd": {"Vzz_1e21_V_per_m2": 4.92, "asymmetry": 0.0, "isotope": "105Pd", "quadrupole_coupling_size_MHz": 78.5, "highest_NQR_line_MHz": 23.5}, "Al": {"Vzz_1e21_V_per_m2": 0.13, "asymmetry": 0.0, "Vzz_axis": "along c (towards a neighbouring Sc)", "isotope": "27Al", "quadrupole_coupling_size_MHz": 0.448, "highest_NQR_line_MHz": 0.134}}}, "structure": {"cell": {"a": 4.829, "c": 23.583}, "sites": [["Sc", "6c", 0, 0, 0.1302], ["Sc", "6c", 0, 0, 0.3824], ["Mg", "3a", 0, 0, 0], ["Pd", "3b", 0, 0, 0.5], ["Al", "6c", 0, 0, 0.2558]], "relaxed_in": "r²SCAN", "starting_structure": "a calculated one from the Alexandria database"}, "ground_state": {"method": "r²SCAN", "program": "our DFT code", "energy_above_hull_meV_per_atom": 20, "magnetic_order": "none"}, "notes_on_the_results": {"notes": ["By Löwdin's projections, Al's p orbital along the axis of Vzz holds 1.02 electrons, and the two across it 1.02 each on average. These counts move charge from anions to cations, so they compare only between sites with like neighbours, and to about 0.03 electron. In our tests an imbalance of under 0.2 electron followed the gradient poorly.", "At Sc1, Sc2, Mg and Pd, a coarser mesh of k-points may change the gradient by up to a quarter, or by 0.04 × 10²¹ V/m² where it is small."]}, "run_times": {"this_property": ["Our DFT code, r²SCAN single point with electric field gradients, 2 runs (8 atoms): 7 s (1,323 k-points) and 13 s (2,916 k-points) on 16 vCPUs (AMD EPYC).", "Our DFT code, r²SCAN single point (8 atoms, 500 k-points): 16 s on 4 vCPUs (AMD EPYC).", "Together these used 6.4 vCPU-minutes."]}}